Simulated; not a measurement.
{"formula": "Ag2MgSiS4", "space_group": "I-4", "property": "Seebeck coefficient against doping and temperature", "of": {"carriers": "holes"}, "method": {"name": "Boltzmann equation at a constant relaxation time, on HSE06's bands with spin–orbit coupling, as our own script fitted them to its levels and r²SCAN's", "program": "The DFT code and BoltzTraP2 26.3.1"}, "notes": ["BoltzTraP2 interpolated the bands from 207 k-points that symmetry leaves distinct, and misses further points near the edges by about 2 meV.", "Each mass is that of one parabolic band with as many holes and the same conductivity or Seebeck coefficient.", "The values without an axis are for grains of all orientations side by side.", "While one sign of carrier conducts, the coefficient depends on how the relaxation time changes with energy, and not on its length. The second set of values has scattering in proportion to the density of states, which in doped crystals missed measurements by more, nearly always falling short, and sometimes had the wrong sign.", "Doping only moves the Fermi level in the static crystal's bands, which is crude at 10²¹ per cm³. Phonon drag and polarons are left out, and whether the crystal can be so doped or so heated isn't calculated.", "The remaining notes are on the crystal's structure and ground state.", "r²SCAN puts Cu's and Ag's filled d levels too high, so such a compound's gap is typically 0.6 to 1.1 eV too narrow, and can close."], "caution": "Some of these results are doubtful; see the notes after them.", "values": {"net_doping_per_cm3": [1e+18, 1e+19, 1e+20, 1e+21], "seebeck_coefficient_microvolt_per_K": {"300 K": [635, 437, 249, 105], "600 K": [743, 544, 348, 166], "900 K": [787, 589, 391, 197]}, "seebeck_coefficient_with_scattering_by_density_of_states_microvolt_per_K": {"300 K": [540, 344, 162, 43], "600 K": [661, 464, 270, 107], "900 K": [728, 530, 334, 153]}, "seebeck_coefficient_by_axis_microvolt_per_K": {"a": {"300 K": [643, 446, 258, 113], "600 K": [749, 551, 355, 170], "900 K": [790, 592, 394, 198]}, "c": {"300 K": [599, 402, 210, 46], "600 K": [698, 500, 304, 133], "900 K": [766, 568, 372, 190]}}, "conductivity_over_relaxation_time_1e18_per_ohm_m_s": {"300 K": [0.021, 0.21, 2.0, 15], "600 K": [0.015, 0.15, 1.5, 13], "900 K": [0.012, 0.12, 1.2, 11]}, "conductivity_over_relaxation_time_by_axis_1e18_per_ohm_m_s": {"a": {"300 K": [0.025, 0.25, 2.4, 20], "600 K": [0.02, 0.2, 2.0, 18], "900 K": [0.016, 0.16, 1.6, 15]}, "c": {"300 K": [0.012, 0.12, 1.1, 5.2], "600 K": [0.006, 0.06, 0.57, 4.0], "900 K": [0.0041, 0.041, 0.4, 3.3]}}, "fermi_level_below_the_valence_band_top_eV": {"300 K": [-0.12, -0.06, 0.0, 0.1], "600 K": [-0.32, -0.2, -0.07, 0.07], "900 K": [-0.53, -0.35, -0.17, 0.02]}, "conductivity_mass_in_electron_masses": {"300 K": [1.4, 1.4, 1.4, 1.8], "600 K": [1.9, 1.9, 1.9, 2.1], "900 K": [2.3, 2.3, 2.3, 2.6]}, "seebeck_mass_in_electron_masses": {"300 K": [3.0, 3.0, 3.1, 3.8], "600 K": [3.4, 3.4, 3.5, 3.5], "900 K": [3.2, 3.2, 3.2, 3.1]}, "highest_power_factor_over_relaxation_time_1e10_W_per_m_K2_s": {"300 K": 17, "600 K": 36, "900 K": 43}, "doping_at_that_power_factor_per_cm3": {"300 K": 7e+20, "600 K": 1e+21, "900 K": 1e+21}, "seebeck_coefficient_at_that_power_factor_microvolt_per_K": {"300 K": 126, "600 K": 166, "900 K": 197}, "gap_of_these_bands_eV": 2.92}, "structure": {"cell": {"a": 5.714, "c": 10.617}, "sites": [["Ag", "2a", 0, 0, 0], ["Ag", "2c", 0, 0.5, 0.25], ["Mg", "2b", 0, 0, 0.5], ["Si", "2d", 0, 0.5, 0.75], ["S", "8g", 0.2088, 0.276, 0.6348]], "relaxed_in": "r²SCAN", "starting_structure": "a calculated one from the Alexandria database"}, "ground_state": {"method": "r²SCAN", "program": "dft", "energy_above_hull_meV_per_atom": 6, "magnetic_order": "none"}, "notes_on_the_results": {"notes": ["The bands are r²SCAN's, corrected by a fit to HSE06's own levels at 52 k-points. Near the edges the fit misses a point that is left out of it by about 1 meV, on average.", "The bands have a gap of 2.92 eV, against a gap of 2.25 eV in r²SCAN with spin–orbit coupling.", "Within 0.3 eV of their top, the valence bands have maxima at a point near k = (0.56, 0.04, 0.01) (4 valleys, with one spin), at a point near k = (0.56, 0.04, 0.01) (4 valleys, with one spin, 0.02 eV lower), at the zone-boundary point k = (0.5, 0.5, 0.5) (2 valleys, with one spin, 0.21 eV lower) and at the zone-boundary point k = (0.5, 0.5, 0.5) (2 valleys, with one spin, 0.27 eV lower). Here k is in the reciprocal axes of the conventional cell. Valleys with a barrier of under 15 meV between them count as one. Where the coupling parts the spins, a valley that is named for a point may lie beside it.", "The highest power factor is sought among the dopings of 10¹⁷ to 10²¹ per cm³ that give the coefficient the carriers' own sign, and leave the Fermi level within 0.5 eV of the gap. At 600 and 900 K it is still rising at one of those limits."], "on_the_method": {"known_error": "In our only tests with gaps over 1 eV in r²SCAN, on three oxides and TiCoSb, whose gaps reach 2.2 eV, it fell short of all 14 measured coefficients, typically by a third."}}, "run_times": {"this_property": ["r²SCAN+SOC single point with band energies, 3 runs (8 atoms, 4×4×4 k-mesh): from 13 s (bands at 39 k-points) to 35 s (bands at 178 k-points) on 16 vCPUs (AMD EPYC), summing to 61 s.", "r²SCAN+SOC single point with band energies, 2 runs (8 atoms, 4×4×4 k-mesh, bands at 6 k-points): 15 to 19 s each on 4 vCPUs (AMD EPYC).", "Gaussian-process model of a hybrid's correction to the bands, 3 runs: 1 to 2 s each on 4 vCPUs (AMD EPYC), summing to 4 s.", "HSE06+SOC single point with band energies, 2 runs (8 atoms, 3×3×3 k-mesh, light settings): 2.3 min (bands at 20 k-points) and 2.6 min (bands at 26 k-points) on 16 vCPUs (AMD EPYC).", "BoltzTraP2, band interpolation and Boltzmann transport (8 atoms, 12 bands, 207 irreducible k-points): 5 s on 4 vCPUs (AMD EPYC).", "BoltzTraP2, band interpolation and search for valleys (8 atoms, 12 bands, 207 irreducible k-points): 2 s on 4 vCPUs (AMD EPYC).", "Together these used 97 vCPU-minutes."]}}